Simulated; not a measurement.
{"formula": "KBr", "space_group": "Fm-3m", "property": "relaxed structure and ground state", "method": {"name": "r²SCAN-L", "program": "VASP 6.6.1", "in_general": "The crystal is relaxed with density functional theory in VASP, a plane-wave PAW code, using r²SCAN-L, a meta-GGA functional that takes the density's Laplacian in place of the orbitals' kinetic energy, with spin. DFT starts from a learned potential's guess (PET-MAD or PET-OMat) where that lies near the starting structure, and from the starting structure too where the guess goes far. A few collinear magnetic orders are tried wherever a moment survives, and the relaxation keeps the starting symmetry unless such an order lowers it. All this is at 0 K, for perfectly ordered crystals, without zero-point energy, spin–orbit coupling, a Hubbard U or long-range dispersion forces. VASP gives the energies, forces and stresses, and our own optimiser moves the atoms and the cell, with the stress corrected for the finite cutoff. With moments it converges badly in VASP at these settings. In our tests on 16 small magnets a tenth of its runs failed, and only four crystals had a result after four or more hours on 16 CPUs. Four elements that it doesn't take here converged in it to energies that seem too low by over 0.1 eV per atom, and a compound could do the same.", "caveats": ["In our tests this functional took one or more elements, which it isn't run on, to energies that seem too low by over 0.1 eV per atom. A compound could do the same."]}, "structure": {"cell": {"a": 6.564}, "sites": [["K", "4a", 0, 0, 0], ["Br", "4b", 0.5, 0.5, 0.5]], "relaxed_in": "r²SCAN-L", "starting_structure": "a measured one from the Crystallography Open Database", "before_relaxation": {"space_group": "Fm-3m", "cell": {"a": 6.585}, "sites": [["K", "4a", 0, 0, 0], ["Br", "4b", 0.5, 0.5, 0.5]]}}, "values": {"volume_Å3_per_atom": 35.35, "density_g_per_cm3": 2.8, "formation_energy_eV_per_atom": -1.914, "band_gap_eV": 4.84, "least_direct_gap_eV": 4.84, "magnetic_order": "none"}, "measured": ["Measured at an unlisted temperature: a = 6.600 Å (Wyckoff, Crystal Structures, volume 1, 1963; COD 9008650). The relaxed volume is 1.6% smaller.", "The calculation began from the structure of COD 9009734 (the Crystallography Open Database).", "That cell is probably in kX units, and so 0.2% too short, which makes its volume 0.6% too small."], "notes_on_the_results": {"notes": ["Relaxed KBr: space group Fm-3m, 2 atoms in the primitive cell, 35.35 Å³ per atom, 2.80 g/cm³", "Neighbours: K has 6 Br at 3.28 Å [KBr₆ octahedron]. Br has 6 K at 3.28 Å.", "Formation energy: −1.914 eV per atom, from bcc K (space group Im-3m) and solid Br₂ (space group Cmce).", "Magnetism: no moments survive from a start with parallel spins.", "Band gap (r²SCAN-L): 4.84 eV, direct, at Γ."]}, "run_times": {"this_calculation": ["VASP, r²SCAN-L single point (2 atoms, 4×4×4 k-mesh, spin-polarised, light settings): 2.4 min on 4 vCPUs (AMD EPYC).", "The learned potential PET-OMat, finite-difference Hessian to precondition DFT's relaxation, 2 runs (2 atoms): 9 s each on 4 vCPUs (AMD EPYC).", "VASP, r²SCAN-L relaxation, 2 runs (2 atoms, 3 steps): 47 s (4×4×4 k-mesh) and 55 s (7×7×7 k-mesh) on 4 vCPUs (Intel Xeon).", "VASP, r²SCAN-L single point with band energies (2 atoms, 5×5×5 k-mesh, bands at 49 k-points): 40 s on 4 vCPUs (Intel Xeon).", "Together these used 20 vCPU-minutes."]}}